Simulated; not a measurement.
{"formula": "C17H13BrO2Se", "space_group": "P-1", "property": "Bader charges", "method": {"name": "r²SCAN+rVV10, with Bader's analysis of the density", "program": "our DFT code", "known_error": "In our tests on over 100 crystals, our DFT code's and VASP's mean charges of an element differed by 0.01 e in the median, and by about 0.3 e at most, in perchlorates, where our DFT code's match a calculation with all the electrons."}, "notes": ["Sites are numbered by element in the order of the structure's list, and are given only where an element's atoms differ by 0.05 e or more.", "A Bader charge is not an oxidation state: in a salt it's usually smaller, and in an alloy it also counts how the atoms share the space.", "Our own script averages the atoms' charges, and gives any maximum of the density on a bond between two like atoms of a non-metal or metalloid to those atoms.", "The remaining notes are on the crystal's structure and ground state.", "In a crystal of molecules, the gap in r²SCAN+rVV10 was typically 35 to 45% narrower than by G₀W₀ in our tests."], "values": {"mean_charges_e": {"C": 0.0, "H": 0.08, "O": -1.12, "Se": 1.27, "Br": -0.09}, "charges_of_unlike_sites_e": {"C1": 0.02, "C2": -0.25, "C3": 0.03, "C4": -0.12, "C5": -0.28, "C6": -0.02, "C7": -0.03, "C8": -0.03, "C9": -0.03, "C10": 0.41, "C11": -0.01, "C12": -0.03, "C13": -0.02, "C14": -0.04, "C15": -0.03, "C16": -0.03, "C17": 0.53, "H1": 0.08, "H2": 0.05, "H3": 0.12, "H4": 0.1, "H5": 0.05, "H6": 0.07, "H7": 0.07, "H8": 0.08, "H9": 0.09, "H10": 0.05, "H11": 0.09, "H12": 0.07, "H13": 0.07, "O1": -1.08, "O2": -1.16}, "mean_basin_volumes_Å3": {"C": 10.7, "H": 6.2, "O": 16.7, "Se": 18.2, "Br": 33.3}}, "structure": {"cell": {"a": 4.88, "b": 11.208, "c": 13.772, "alpha": 108.5, "beta": 98.25, "gamma": 93.18}, "sites": [["C", "2i", -0.0017, 0.215, 0.482], ["C", "2i", 0.005, 0.8034, 0.7986], ["C", "2i", 0.042, 0.1782, 0.2997], ["C", "2i", 0.0655, 0.759, 0.609], ["C", "2i", 0.0681, 0.4507, 0.1935], ["C", "2i", 0.1166, 0.1285, 0.1202], ["C", "2i", 0.1665, 0.4703, 0.1099], ["C", "2i", 0.1732, 0.1216, 0.4882], ["C", "2i", 0.1819, 0.5254, 0.2947], ["C", "2i", 0.1992, 0.2365, 0.8333], ["C", "2i", 0.2253, 0.084, 0.3092], ["C", "2i", 0.2832, 0.0572, 0.4031], ["C", "2i", 0.2959, 0.0378, 0.131], ["C", "2i", 0.3489, 0.017, 0.2242], ["C", "2i", 0.3771, 0.5671, 0.1257], ["C", "2i", 0.3939, 0.6207, 0.3112], ["C", "2i", 0.4887, 0.6438, 0.2269], ["H", "2i", 0.0864, 0.7338, 0.4502], ["H", "2i", 0.054, 0.1513, 0.7987], ["H", "2i", 0.0698, 0.1461, 0.0468], ["H", "2i", 0.0744, 0.4099, 0.0321], ["H", "2i", 0.0859, 0.3159, 0.8687], ["H", "2i", 0.1083, 0.5101, 0.3609], ["H", "2i", 0.2159, 0.1027, 0.5609], ["H", "2i", 0.3607, 0.2241, 0.8921], ["H", "2i", 0.3861, 0.9831, 0.0656], ["H", "2i", 0.4167, 0.9836, 0.4053], ["H", "2i", 0.4418, 0.5859, 0.0596], ["H", "2i", 0.4882, 0.6789, 0.3894], ["H", "2i", 0.4846, 0.9472, 0.2349], ["O", "2i", 0.2765, 0.739, 0.9684], ["O", "2i", 0.3145, 0.2568, 0.7491], ["Se", "2i", 0.2437, 0.6822, 0.8399], ["Br", "2i", 0.3132, 0.6321, 0.6043]], "relaxed_in": "r²SCAN+rVV10", "starting_structure": "a measured one from the Crystallography Open Database"}, "ground_state": {"method": "r²SCAN+rVV10", "program": "our DFT code", "energy_above_hull_meV_per_atom": 270, "magnetic_order": "none"}, "run_times": {"this_property": ["Our DFT code, r²SCAN+rVV10 single point with Bader charges (68 atoms, 72 k-points): 56 s on 16 vCPUs (AMD EPYC)."]}}